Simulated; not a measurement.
{"formula": "Na2TlMnI6", "space_group": "R3", "property": "relaxed structure and formation energy", "method": {"name": "r²SCAN+U+rVV10 (U = 1.7 eV on Mn)", "program": "our DFT code", "known_error": "On oxides and halides with a U in our tests, it missed measured formation enthalpies by 0.03 eV per atom and volumes by 2% on average. Its competing phases and elements may have used any of our builds. Put on one zero, their energies agreed within 0.13 meV per atom in nine of ten, but about one magnetic run in fifty ended in another state."}, "notes": ["A learned potential took the relaxation's first steps, and DFT finished it. No distortion of lower symmetry was looked for, except any that an order of spins or orbitals brings, so the crystal may be unstable against one.", "The hull is built from a list of measured and predicted phases of these elements, in the same method. Most of those were relaxed by a learned potential and then loosely by DFT, which in a few left the potential's cell as it was.", "The energies of the metals with a U, and of O₂, F₂ and Cl₂, each have a shift that is fitted to measured formation enthalpies.", "A label such as Na1 counts that element's sites, in the structure's order.", "The formation energy is relative to bcc Na, hcp Tl, Mn's fitted energy and solid I₂.", "Our list of phases has no other structure of this formula, so none was compared.", "r²SCAN+U+rVV10 can choose the wrong magnetic order, or give one to a crystal that really has none."], "caution": "Some of these results are doubtful; see the notes after them.", "structure": {"cell": {"a": 7.761, "c": 21.065}, "sites": [["Na", "3a", 0, 0, 0], ["Na", "3a", 0, 0, 0.491], ["Tl", "3a", 0, 0, 0.187], ["Mn", "3a", 0, 0, 0.6825], ["I", "9b", -0.0043, 0.6989, 0.5972], ["I", "9b", 0.0191, 0.3213, 0.7562]], "relaxed_in": "r²SCAN+U+rVV10 (U = 1.7 eV on Mn)", "before_relaxation": {"source": "a calculated one from the Alexandria database", "space_group": "R3", "cell": {"a": 7.938, "c": 21.498}, "sites": [["Na", "3a", 0, 0, 0], ["Na", "3a", 0, 0, 0.4856], ["Tl", "3a", 0, 0, 0.1878], ["Mn", "3a", 0, 0, 0.6791], ["I", "9b", 0.0001, 0.7155, 0.5996], ["I", "9b", 0.0199, 0.3043, 0.7524]]}}, "values": {"formation_energy_eV_per_atom": -0.914, "energy_above_hull_meV_per_atom": 79, "band_gap_eV": 0.0, "states_at_fermi_level_per_eV_per_atom": 0.12, "unenhanced_sommerfeld_coefficient_mJ_per_K2_per_mol_of_atoms": 0.28, "density_g_per_cm3": 4.84, "volume_Å3_per_atom": 36.63, "magnetic_order": "ferromagnetic", "kind_of_order_is_decided_in_this_method": true, "net_moment_μB_per_formula_unit": 4.01, "formation_energy_with_spin_orbit_eV_per_atom": -0.895, "band_gap_with_spin_orbit_eV": 0.0, "states_at_fermi_level_with_spin_orbit_per_eV_per_atom": null, "dimensions_of_bonding": 3, "is_polar": true, "nearest_neighbours_Å": {"Mn–I": 2.88, "Na–I": 3.12, "Tl–I": 3.15}, "neighbours": {"Na1": "6 I (3 at 3.12 and 3 at 3.19 Å) [NaI₆ octahedron, angles 80 to 100°]", "Na2": "6 I (3 at 3.13 and 3 at 3.22 Å) [NaI₆ octahedron, angles 77 to 101°]", "Tl": "6 I (3 at 3.15 and 3 at 3.29 Å) [TlI₆ octahedron, angles 85 to 96°]", "Mn": "6 I (3 at 2.88 and 3 at 2.93 Å) [MnI₆ octahedron, angles 86 to 94°]", "I1": "1 Mn at 2.93 Å, 2 Na at 3.12 and 3.22 Å and 1 Tl at 3.15 Å", "I2": "1 Mn at 2.88 Å, 2 Na at 3.13 and 3.19 Å and 1 Tl at 3.29 Å"}, "shortest_distances_of_other_pairs_Å": {"Na–Tl": 3.94}, "lowest_mixture_of_other_formulas": [{"formula": "NaI", "space_group": "Fm-3m", "share_of_atoms": 0.36, "formation_energy_eV_per_atom": -1.472, "structure_is_from": "the Materials Project"}, {"formula": "MnI2", "space_group": "P-3m1", "share_of_atoms": 0.3, "formation_energy_eV_per_atom": -0.848, "structure_is_from": "the Materials Project"}, {"formula": "NaTl3I5", "space_group": "P-62c", "share_of_atoms": 0.18, "formation_energy_eV_per_atom": -0.824, "structure_is_by_analogy": true}, {"formula": "TlI3", "space_group": "Pnma", "share_of_atoms": 0.16, "formation_energy_eV_per_atom": -0.383, "structure_is_from": "the Materials Project"}], "energy_above_that_mixture_meV_per_atom": 79}, "notes_on_the_results": {"notes": ["The values with spin–orbit coupling rest on a further run, with no atom moved and the spins started along c. All the others leave it out. In our tests on six compounds, our DFT code and VASP differed by 0.01 eV per atom on average in the coupling's effect on the formation energy. The states vary steeply with energy near the Fermi level, so their average can be far from the density at that level itself.", "The states at the Fermi level are averaged over about 0.1 eV. Its bands overlap so little that this average may be what gives it most of them, so they and the Sommerfeld coefficient are only rough.", "Through its 6 I, Na1 shares a face with 1 Tl, edges with 3 Mn, and corners with 6 Na (Na–I–Na 124 to 133°) and 3 Tl. Through its 6 I, Na2 shares a face with 1 Mn, edges with 3 Tl, and corners with 6 Na (Na–I–Na 124 to 133°) and 3 Mn. Through its 6 I, Tl shares a face with 1 Na, edges with 3 Na, and corners with 3 Na and 6 Mn. Through its 6 I, Mn shares a face with 1 Na, edges with 3 Na, and corners with 3 Na and 6 Tl.", "The Mn ions lie on a symmetry axis and, by a rough count from the net moment, may have their d level partly filled, and no run started from a Jahn–Teller distortion that alternates from ion to ion. So r²SCAN+U+rVV10 could have missed a gap that needs such a distortion, or an order of the orbitals or charges.", "Occupations of the d shells' natural orbitals, out of 1 for each spin, with U = 1.7 eV on Mn: Mn, majority 1.00 × 3, 0.98 × 2 and minority 0.12 × 2, 0.02 × 3.", "The electrons with a U may settle in several states, and this is the lowest that a search found in this cell.", "Any gap is under 0.05 eV, as the valence and conduction bands touch or nearly do.", "With spin–orbit coupling it has no gap, as the valence and conduction bands, of both spins together, overlap by at least 0.08 eV. Without it there is none, as they touch.", "The crystal comes out as a metal with its U, which suits insulators: a U favours moments, and an order of charges or orbitals that would open a gap can be missed."]}, "run_times": {"relaxation_and_ground_state": ["The learned potential PET-OMat, first guess at the structure, which DFT may not use (10 atoms): 14 s on 4 vCPUs (AMD EPYC).", "Our DFT code, r²SCAN+U+rVV10 single point, 4 runs (10 atoms, spin-polarised): from 17 s (16 k-points, light settings) to 29 s (3×3×3 k-mesh) on 4 vCPUs (Intel Xeon), summing to 90 s.", "Our DFT code, r²SCAN+U+rVV10 single point, 8 runs (spin-polarised, light settings): from 11 s (10 atoms, 128 k-points) to 86 s (20 atoms, 64 k-points) on 16 vCPUs (Intel Xeon), summing to 4.2 min.", "Our DFT code, r²SCAN+U+rVV10 search for the lowest filling of the orbitals, 2 runs (10 atoms, 2×2×2 k-mesh, spin-polarised, light settings): 42 to 51 s each on 4 vCPUs (Intel Xeon).", "Our DFT code, r²SCAN+U+rVV10 relaxation, 5 runs (spin-polarised): from 32 s (10 atoms, 320 k-points, 2 steps) to 2.2 min (20 atoms, 196 k-points, 4 steps) on 16 vCPUs (Intel Xeon), summing to 6.3 min.", "Our DFT code, r²SCAN+U+rVV10 single point with band energies, 5 runs (10 atoms, 320 k-points, spin-polarised): from 48 s (bands at 30 k-points) to 84 s (bands at 37 k-points) on 16 vCPUs (Intel Xeon), summing to 5.2 min.", "Our DFT code, r²SCAN+U+rVV10 single point with density of states (10 atoms, 4×4×4 k-mesh, 8×8×8 k-mesh for the density of states, spin-polarised): 40 s on 16 vCPUs (Intel Xeon).", "Our DFT code, r²SCAN+U+rVV10+SOC single point with density of states (10 atoms, 4×4×4 k-mesh, 8×8×8 k-mesh for the density of states): 2.0 min on 16 vCPUs (Intel Xeon).", "Our DFT code, r²SCAN+U+rVV10+SOC single point with band energies (10 atoms, 4×4×4 k-mesh, bands at 15 k-points): 67 s on 16 vCPUs (Intel Xeon).", "Together these used 5.4 vCPU-hours."]}}